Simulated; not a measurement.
{"formula": "HfB2", "space_group": "P6/mmm", "property": "plasma frequency and Fermi velocity", "method": {"name": "r²SCAN", "program": "The DFT code and BoltzTraP2 26.3.1", "known_error": "In our tests on 28 metals, its plasma frequencies missed the measured ones by 13% in the median and were mostly too high, most of all in the magnets Fe and FeSn, at 1.7 and 2.6 times the measured."}, "notes": ["BoltzTraP2 interpolated the bands from 1190 irreducible k-points. The sums over the Fermi surface are at 300 K, without spin–orbit coupling. The plasma frequency is Drude's, unscreened. All electrons are taken to have one mean free path λ, which isn't calculated. Correlations that make electrons heavier are left out."], "structure": {"cell": {"a": 3.136, "c": 3.479}, "sites": [["Hf", "1a", 0, 0, 0], ["B", "2d", "1/3", "2/3", 0.5]], "relaxed_in": "r²SCAN", "starting_structure": "a measured one from the Crystallography Open Database"}, "values": {"plasma_frequency_eV": 4.86, "rms_fermi_velocity_1e5_m_per_s": 10.3, "resistivity_times_mean_free_path_1e-16_ohm_m2": 21.9, "lowest_plasma_frequency_eV": 4.72, "highest_plasma_frequency_eV": 4.92, "resistivity_times_mean_free_path_along_best_axis_1e-16_ohm_m2": 21.3, "resistivity_times_mean_free_path_along_worst_axis_1e-16_ohm_m2": 23.3}, "ground_state": {"method": "r²SCAN", "program": "dft", "energy_above_hull_meV_per_atom": 0, "magnetic_order": "none"}, "notes_on_the_results": {"notes": ["The plasma frequency is 4.92 eV in the ab plane and 4.72 along c, with a root mean square of 4.86.", "The resistivity times λ is 21.3 × 10⁻¹⁶ Ω m² in the ab plane and 23.3 along c, with a harmonic mean of 21.9."]}, "run_times": {"this_property": ["r²SCAN single point with band energies, 5 runs (3 atoms, 1,617 k-points): from 4 s (bands at 320 k-points) to 8 s (bands at 1,190 k-points) on 4 vCPUs (Intel Xeon), summing to 29 s.", "BoltzTraP2, band interpolation and Boltzmann transport, 3 runs (3 atoms, 2 bands): from 7 s (189 irreducible k-points) to 15 s (1,190 irreducible k-points) on 4 vCPUs (Intel Xeon), summing to 29 s.", "Together these used 3.9 vCPU-minutes."]}}